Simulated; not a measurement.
{"formula": "GdTi0.375Ga0.625O3", "space_group": "Pnma", "property": "random alloy", "of": {"alloy": "GdTi1-xGaxO3", "x": 0.625}, "method": {"name": "r²SCAN+U (U = 1.4 eV on Ti) on a special quasirandom cell of 80 atoms, at 0 K and without the entropy of mixing; the gap is HSE06's without spin–orbit coupling, from that cell's highest filled level to its lowest empty one", "program": "The DFT code, and icet 4.0 for the arrangement", "known_error": "In our tests on seven magnetic oxides of Ti or V, HSE06's gap was 0.9 to 2.2 eV wider than the measured one."}, "notes": ["The gap is that of one small arrangement, whose outermost levels may lie on a few atoms, so it can differ in a larger cell.", "r²SCAN+U can choose the wrong magnetic order for an end member, or give one to a crystal that really has none.", "The distances are means over each shared site's 6 nearest atoms."], "values": {"band_gap_eV": 2.48, "mixing_energy_meV_per_atom": 4.7, "interaction_parameter_eV_per_shared_site": 0.099, "formation_energy_eV_per_atom": -3.218, "net_spin_moment_μB_per_atom": 1.32, "mean_sizes_of_spin_moments_in_atomic_spheres_μB": {"Gd": 6.85, "Ti": 0.65}, "density_g_per_cm3": 7.72, "volume_Å3_per_atom": 11.48, "volume_above_vegards_law_percent": 0.2, "mean_nearest_neighbour_distances_Å": {"Ti–O": 2.04, "Ga–O": 2.0}}, "structure": {"cell": {"a": 5.632, "b": 7.619, "c": 5.349}, "sites": [["Gd", "4c", 0.0666, 0.25, 0.4816], [{"Ti": 0.375, "Ga": 0.625}, "4a", 0, 0, 0], ["O", "4c", 0.4694, 0.25, 0.6033], ["O", "8d", 0.1966, 0.5522, 0.697]], "relaxed_in": "r²SCAN+U", "starting_structure": "one between the relaxed GdTiO3 and GdGaO3, both begun in the structure of GdTiO3, which is a calculated one from the Materials Project"}, "ground_state": {"method": "r²SCAN+U", "program": "dft", "energy_above_hull_meV_per_atom": 51}, "notes_on_the_results": {"notes": ["Among measured and predicted phases the hull is of Gd2TiO5 (Pnma), Gd3Ga5O12 (Ia-3d), Gd2Ti2O7 (Fd-3m) and Ga, and lies 46 meV per atom below the end members in this structure, from which the mixing energy is taken.", "The cell's spins were started in the ferrimagnetic order that was found for GdTiO3, with its ions' orbitals filled as in the end members. Another cell, which was started in GdGaO3's order, gave a mixing energy of 6.3 meV per atom, at x = 0.625. No other start was tried, so a lower state may exist, and a real alloy's spins may be disordered. The mixing energy is taken from each end member's own lowest state, which for GdGaO3 is antiferromagnetic.", "Of its spins, 6 of the 6 on Ti ended against the net moment, and none had turned over.", "The structure is the supercell's average, in GdTiO3's symmetry, and the atoms lie up to 0.06 Å from its sites. A learned potential took the relaxation's first steps, and DFT finished it.", "The formation energy is relative to ferromagnetic hcp Gd, α-Ga, Ti's fitted energy and O₂'s fitted energy."]}, "run_times": {"this_property": ["r²SCAN+U single point, 27 runs (20 atoms, spin-polarised): from 12 s (24 k-points, light settings) to 42 s (180 k-points) on 4 vCPUs, summing to 11 min.", "r²SCAN+U single point, 18 runs (spin-polarised): from 9 s to 32 s (both of those: 20 atoms, 36 k-points, light settings) on 16 vCPUs, summing to 5.0 min.", "r²SCAN+U search for the lowest filling of the orbitals, 2 runs (20 atoms, 18 k-points, spin-polarised, light settings): 18 s to 3.8 min each on 4 vCPUs.", "r²SCAN+U relaxation, 2 runs (20 atoms, spin-polarised): 14 s (36 k-points, 6 steps) and 60 s (90 k-points, 8 steps) on 16 vCPUs.", "r²SCAN+U single point with band energies, 3 runs (20 atoms, 180 k-points, spin-polarised): from 13 s (bands at 10 k-points) to 26 s (bands at 73 k-points) on 16 vCPUs (AMD EPYC), summing to 56 s.", "The learned potential PET-OMat, first guess at the structure, which DFT may not use (20 atoms): 9 s on 4 vCPUs (AMD EPYC).", "r²SCAN single point, 12 runs (20 atoms, spin-polarised): from 17 s (36 k-points) to 29 s (36 k-points, light settings) on 4 vCPUs (Intel Xeon), summing to 4.7 min.", "r²SCAN single point, 12 runs (spin-polarised): from 8 s (40 atoms, 18 k-points, light settings) to 57 s (20 atoms, 200 k-points) on 16 vCPUs (Intel Xeon), summing to 4.2 min.", "r²SCAN relaxation, 3 runs (20 atoms, 36 k-points, spin-polarised): from 8 s (5 steps) to 24 s (6 steps) on 16 vCPUs, summing to 42 s.", "r²SCAN single point with band energies, 2 runs (20 atoms, 200 k-points, spin-polarised): 25 s (bands at 73 k-points) and 38 s (bands at 15 k-points) on 16 vCPUs.", "The learned potential PET-OMat, relaxations of the shaken end members, with the choice of their supercell (80 atoms): 24 s on 4 vCPUs (AMD EPYC).", "icet and the learned potential PET-OMat, search for a special quasirandom structure, and its relaxation to start DFT from (80 atoms): 30 s on 4 vCPUs (Intel Xeon).", "r²SCAN+U relaxation, 2 runs (80 atoms, 3×3×3 k-mesh, spin-polarised, 6 steps): 10 to 22 min each on 16 vCPUs (Intel Xeon).", "r²SCAN+U single point, 2 runs (80 atoms, 48 k-points, spin-polarised): 5.2 to 9.2 min each on 16 vCPUs.", "r²SCAN+U single point with band energies, 2 runs (80 atoms, 48 k-points, spin-polarised): 9.0 min (bands at 36 k-points) and 9.7 min (bands at 21 k-points) on 16 vCPUs (Intel Xeon).", "HSE06 single point with band energies (80 atoms, 8 k-points, bands at 1 k-point, spin-polarised): 7.2 min on 32 vCPUs (Intel Xeon).", "Together these used 26 vCPU-hours.", "Its runs, timed or not, include those on its pure end members."]}}